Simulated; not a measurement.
{"formula": "V4W3Mo4", "space_group": "I4/mmm", "property": "optical response and colour of a metal", "method": {"name": "r²SCAN", "program": "dft", "known_error": "In our tests on 21 metals, its reflectance near 633 nm missed the measured one by 4 percentage points in the median, but by 19 to 28 in copper, TiN and AuAl₂, and in an earlier test by 38 in VN."}, "notes": ["The spectrum is that of independent particles, without local fields or spin–orbit coupling. The free electrons' damping isn't calculated, but taken as 0.1 eV. The transitions between bands are smeared by 0.1 eV, and their lifetimes, which would smooth peaks and dips, are left out.", "A reflectance is a flat surface's at normal incidence, and the colour is that of its mirror reflection in daylight. They and ε are means over polarisations. The film is free-standing and has that mean ε, and the sunlight is AM1.5G. The sphere is far smaller than the wavelength, and a value for a range is a mean over photon energy.", "The lowest plasmon is taken as the first energy at which ε₁ rises through zero with an ε₂ under 2, or under 5 if that zero is sharp. The strongest peak of energy loss can lie far higher. Over 8 eV ε₁ often grazes zero, so the plasmon can be many eV wide, and another zero could have counted. Its energy hasn't been tested against measurement."], "structure": {"cell": {"a": 3.097, "c": 33.943}, "sites": [["V", "4e", 0, 0, 0.0914], ["V", "4e", 0, 0, 0.2721], ["W", "2a", 0, 0, 0], ["W", "4e", 0, 0, 0.3629], ["Mo", "4e", 0, 0, 0.1835], ["Mo", "4e", 0, 0, 0.453]], "relaxed_in": "r²SCAN", "starting_structure": "a calculated one from the Alexandria database"}, "values": {"unscreened_plasma_energy_of_free_electrons_eV": 6.34, "least_unscreened_plasma_energy_over_polarisations_eV": 5.61, "polarisation_of_plasmon_and_onset": "across c", "lowest_plasmon_eV": 11.85, "interband_onset_eV": null, "reflectance_percent": {"450 nm": 57, "550 nm": 57, "633 nm": 59, "650 nm": 60}, "permittivity_at_633_nm": {"ε1": -1.9, "ε2": 26}, "interband_ε2": {"0.5 eV": 82, "0.75 eV": 43, "1 eV": 39, "1.25 eV": 37, "1.5 eV": 32, "2 eV": 26, "3 eV": 22, "5 eV": 17}, "plasmonic_quality_−ε1/ε2_at_633_nm": 0.07, "colour_CIELAB": {"L*": 80, "a*": 1, "b*": 1, "C*": 1}, "sunlight_absorbed_by_an_opaque_piece_percent": 35, "daylight_through_a_10_nm_film_percent": 17, "width_of_hyperbolic_range_eV": 0.0, "absorption_of_a_small_sphere_in_water_um2_per_um3": {"400 to 700 nm": 10, "700 to 1350 nm": 3.9}, "mean_interband_ε2_from_800_to_2500_nm": 43}, "ground_state": {"method": "r²SCAN", "program": "dft", "energy_above_hull_meV_per_atom": 18, "magnetic_order": "none"}, "notes_on_the_results": {"notes": ["The free electrons' plasma energy is 6.34 eV (6.7 across c and 5.6 along c). The plasmon is given for light polarised across c, where the crystal conducts best. That polarisation's ε₁ first rises through zero at 2.18 eV, but with an ε₂ of 26 that is too damped to count as a plasmon. The lowest zero that is sharp, or has little loss, is the plasmon at 11.85 eV.", "For light polarised across c, the ε₂ of the transitions between bands is already over 1 at 0.3 eV, the lowest energy that is looked at, so no onset is given. A clear window, in which it stays under 1 just above the plasmon, is looked for only where the plasmon lies under 5 eV.", "The absorption of a small sphere of it in water has no strong, clear peak between 0.5 and 5 eV, but rises to 27 μm² per μm³ by 5 eV. The sphere's plasmon needs ε₁ near −3.5 and a small ε₂.", "From 3.98 eV to 4.21 eV, ε₁ is negative for one polarisation and positive for another, and that is the widest of several such stretches. But to count as hyperbolic it has to be larger in size than ε₂ in both, and no such range is 0.05 eV wide. Within that stretch it comes nearest at 4.09 eV, where ε is −1.1 + 23i across c and 1.0 + 22i along c."]}, "run_times": {"this_property": ["r²SCAN single point with independent-particle optics (11 atoms, 400 k-points, 100-point k-mesh for the optics, 182 bands, k·p interpolation between the k-points): 57 s on 4 vCPUs (AMD EPYC)."]}}